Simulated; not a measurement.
{"molecule": "SnHCl", "what": "The cross section and rate for the ionisation of chlorohydridotin by electrons, with its polarisability, in the gas", "formula": "HClSn", "about": "Each species is calculated as one molecule in vacuum, in its lowest form found. Molecules are chosen to fill series, and some have never been made.", "series": ["The ions of MHCl, in the gas", "The ions of SnClX, in the gas", "The ions of SnHX, in the gas", "The ions of SnHₙCl, in the gas", "The ions of SnH₂₋ₙClₙ, in the gas", "The ions of SnHClₙ, in the gas"], "method": {"structure": "The lowest form found of the neutral, a singlet, from starts that the learned potential OrbMol-v2 proposed. It was relaxed in ωB97X-D3(BJ), in PySCF.", "cross_section": "The binary-encounter-Bethe (BEB) model of Kim and Rudd (Phys. Rev. A 50, 3954), a formula with no fitted constant, on the binding and kinetic energies of Hartree–Fock orbitals from PySCF 2.15.1. Those are in def2-TZVP. The level with the largest share (93%) of the orbital that ωB97X-D3(BJ)'s ion lacks is moved to ωB97M-V's vertical ionisation energy, as is any that lies above that, and the others keep Hartree–Fock's energies, which are often too deep. The rates depend strongly on those levels, so they're rougher than the peak. It's the total over all the ions that a collision gives, but leaves out excitation followed by autoionisation. Orbitals of like energies are listed together. Atoms beyond Ne have that basis uncontracted, and SBKJC core potentials, after Huo and Kim (Chem. Phys. Lett. 319, 576). Ionisation from those cores is left out.", "on_G₀W₀'s_levels": "The same sum, on ωB97X-D3(BJ)'s orbitals in that basis, with their binding energies from PySCF's G₀W₀ (density-fitted, by analytic continuation), and with no level moved. Each estimates a band of the photoelectron spectrum, without spin–orbit coupling, though beyond about 20 eV a real band often breaks up into satellites. Levels that DFT puts deeper than 40 eV only keep DFT's energies, and are marked so. A level's make-up is Löwdin's, in the free atoms' orbitals.", "dipole_and_polarisability": "ωB97M-V without its VV10 term, in PySCF, with all electrons in x2c-TZVPPall and diffuse functions. The polarisability is the electronic part alone, from the dipole in small static fields."}, "checks_against_measurements": ["On 13 measured peak cross sections of main-group molecules (etchants, CO2 and halides of Si, Ga, Ge and Sn), BEB on Hartree–Fock's levels is off by a mean of 1.54 Å² (20.6%), and it misses the limits that were set beforehand (20% in values, 50% in their differences, and 85% of those with the right sign). Its mean signed error is -9.8%, and its largest is 3.71 Å². Its differences between related molecules are 38% off, and 10 of the 11 that are clearly not zero have the right sign. On those 13, BEB on G₀W₀'s levels is off by 22.7%, and misses the limits too. On 7 more (alcohols, oxides of nitrogen and C2H2), which are too few to judge, the two are off by 12.5% and 20.6%, or 16.1% and 19.5% with a rough value for SiMe4.", "The rates, and the cross sections away from the peak, aren't checked.", "On 240 measured photoelectron bands up to 20 eV, of 50 small closed-shell molecules with no metal (matched in order), G₀W₀ is off by a mean of 0.24 eV (1.6%) and at most 1.0 eV, which passes the limit of 3% that was set beforehand. On 58 measured first bands of closed shells, many with heavy atoms, G₀W₀ is off by a mean of 0.15 eV (1.3%) and at most 0.5 eV, which passes the limit of 3% that was set beforehand. Radicals' aren't checked.", "On 16 measured polarisabilities (of hydrides, halides, three metallocenes and OsO4), ωB97M-V is off by a mean of 0.31 Å³ (3.6%), which passes the limit of 6% that was set beforehand, as do its trends. It had no case like this one, so this counts as unchecked."], "vertical_ionisation_energy_eV": {"ωB97M-V": 9.32, "PBE0-D3(BJ)": 9.2, "r²SCAN-D4": 9.12, "B2GP-PLYP-D3(BJ)": 9.28, "CCSD(T)": 9.37}, "Hartree–Fock_orbitals_[binding_eV,kinetic_eV,electrons]": [[9.2, 12.6, 2, "moved to the ionisation energy"], [12.1, 21.2, 4], [12.8, 18.3, 2], [16.9, 10.9, 2], [28.7, 14.0, 2]], "BEB_cross_section_Å²": {"10 eV": 0.171, "12 eV": 0.674, "15 eV": 2.1, "20 eV": 4.22, "30 eV": 6.64, "50 eV": 8.04, "70 eV": 7.98, "100 eV": 7.34, "200 eV": 5.37, "500 eV": 2.96, "1000 eV": 1.75}, "its_peak": {"eV": 57, "Å²": 8.1}, "BEB_rate_coefficient_for_Maxwellian_electrons_m³_per_s": {"kT = 2 eV": {"value": 3.8e-16, "with_the_methods'_highest_and_lowest_ionisation_energies": [3.7e-16, 4.2e-16]}, "kT = 3 eV": {"value": 2.7e-15, "with_the_methods'_highest_and_lowest_ionisation_energies": [2.7e-15, 2.9e-15]}, "kT = 5 eV": {"value": 1.6e-14, "with_the_methods'_highest_and_lowest_ionisation_energies": [1.5e-14, 1.6e-14]}, "kT = 10 eV": {"value": 7e-14, "with_the_methods'_highest_and_lowest_ionisation_energies": [6.9e-14, 7.1e-14]}}, "on_G₀W₀'s_levels": {"G₀W₀_levels_[binding_eV,kinetic_eV,electrons,make-up]": [[9.4, 13.8, 2, "37% Sn 5p, 21% Sn 5s"], [11.5, 21.2, 4, "88% Cl 3p"], [12.2, 18.1, 2, "60% Cl 3p"], [16.0, 10.6, 2, "56% Sn 5s, 20% Cl 3p"], [24.3, 14.0, 2, "88% Cl 3s"]], "BEB_cross_section_Å²": {"10 eV": 0.153, "12 eV": 0.738, "15 eV": 2.34, "20 eV": 4.62, "30 eV": 7.21, "50 eV": 8.64, "70 eV": 8.54, "100 eV": 7.83, "200 eV": 5.7, "500 eV": 3.13, "1000 eV": 1.84}, "its_peak": {"eV": 56, "Å²": 8.69}, "BEB_rate_coefficient_for_Maxwellian_electrons_m³_per_s": {"kT = 2 eV": 4e-16, "kT = 3 eV": 3e-15, "kT = 5 eV": 1.7e-14, "kT = 10 eV": 7.6e-14}, "agreement": "Its first level, at 9.35 eV, is within 1% of ωB97M-V's vertical ionisation energy without its spin–orbit shift. Its peak is 7% above that on Hartree–Fock's levels, and its rate at kT = 3 eV is 9% above theirs."}, "in_ωB97M-V": {"dipole_moment_D": 2.7, "mean_polarisability_Å³": 8.72}, "atoms_in_ωB97X-D3(BJ)_Å": "Sn 0.000 0.000 0.000; H -1.560 -0.814 0.165; Cl 0.872 -1.661 -1.428", "run_times": ["ωB97X-D3(BJ) relaxations of a neutral species, with its vibrations, and its single points in four functionals and with spin–orbit coupling, and its ions at that structure, its Hartree–Fock orbitals and its dipole in small fields, in PySCF (3 atoms): 106 s on 4 vCPUs (AMD EPYC).", "ωB97X-D3(BJ) single points of a neutral and its cation, with the neutral's Hartree–Fock orbitals and G0W0 levels, in PySCF (3 atoms): 14 s on 4 vCPUs (Intel Xeon)."]}